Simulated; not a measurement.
{"formula": "Sc2Rh3Sn", "space_group": "P-3m1", "property": "Bader charges", "method": {"name": "r²SCAN, with Bader's analysis of the density", "program": "our DFT code", "known_error": "In our tests on over 100 crystals, our DFT code's and VASP's mean charges of an element differed by 0.01 e in the median, and by about 0.3 e at most, in perchlorates, where our DFT code's match a calculation with all the electrons."}, "notes": ["Sites are numbered by element in the order of the structure's list, and are given only where an element's atoms differ by 0.05 e or more.", "A Bader charge is not an oxidation state: in a salt it's usually smaller, and in an alloy it also counts how the atoms share the space.", "Our own script averages the atoms' charges, and gives any maximum of the density on a bond between two like atoms of a non-metal or metalloid to those atoms.", "Electrons between the atoms, as in an electride, count as an atom's unless the density has a maximum there.", "The values leave out spin–orbit coupling."], "caution": "The crystal's structure or ground state is in some doubt; see the notes after the results.", "structure": {"cell": {"a": 4.528, "c": 11.119}, "sites": [["Sc", "1a", 0, 0, 0], ["Sc", "1b", 0, 0, 0.5], ["Sc", "2d", "1/3", "2/3", 0.1704], ["Rh", "2c", 0, 0, 0.2484], ["Rh", "2d", "1/3", "2/3", 0.4194], ["Rh", "2d", "1/3", "2/3", 0.9177], ["Sn", "2d", "1/3", "2/3", 0.6673]], "relaxed_in": "r²SCAN", "starting_structure": "a calculated one from the Alexandria database"}, "values": {"mean_charges_e": {"Sc": 1.59, "Rh": -1.18, "Sn": 0.36}, "charges_of_unlike_sites_e": {"Rh1": -1.17, "Rh2": -1.0, "Rh3": -1.37}, "mean_basin_volumes_Å3": {"Sc": 9.9, "Rh": 20.5, "Sn": 17.3}}, "ground_state": {"method": "r²SCAN", "program": "our DFT code", "energy_above_hull_meV_per_atom": 18, "magnetic_order": "ferromagnetic", "kind_of_order_is_decided_in_this_method": false}, "notes_on_the_results": {"notes": ["The remaining notes are on the crystal's structure and ground state.", "The magnetic order is undecided, since the lowest states are too close to rank with confidence. DFT often gives a metal weak moments that the real one lacks, so this one's may not be real."]}, "run_times": {"this_property": ["Our DFT code, r²SCAN single point with Bader charges (12 atoms, 605 k-points, spin-polarised): 55 s on 16 vCPUs (Intel Xeon)."]}}